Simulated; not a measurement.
{"formula": "AgZnInSe3", "space_group": "Cm", "property": "surface energy and band edges", "of": {"face": "(0 0 1)", "terminations": ["half a plane of Ag, with Se at 1.44 Å beneath it as cut", "half a plane of Ag, with Se at 0.31 Å beneath it as cut"]}, "method": {"name": "r²SCAN+rVV10 on a slab", "program": "dft"}, "notes": ["The cut leaves half of one plane on each side, and a face that ends in a whole plane can have very different values.", "The cut breaks 7.0 Ag–Se (2.62 to 2.65 Å) and 3.5 Zn–Se (2.48 Å) bonds per nm², for the two new faces together.", "The slab's two sides differ, so its energy and stress are their means, and any pair of numbers is in the order of the terminations.", "The slab is bare and stoichiometric. A learned potential (PET-OMat) chose its cut.", "The remaining notes are on the crystal's structure and ground state.", "r²SCAN+rVV10 puts Cu's and Ag's filled d levels too high, so such a compound's gap is typically 0.6 to 1.1 eV too narrow, and can close."], "caution": "Some of these results are doubtful; see the notes after them.", "structure": {"cell": {"a": 13.861, "b": 4.132, "c": 5.985, "beta": 115.6}, "sites": [["Ag", "2a", 0, 0, 0], ["Zn", "2a", 0.3405, 0, 0.3465], ["In", "2a", 0.6696, 0, 0.6629], ["Se", "2a", 0.1792, 0, 0.9424], ["Se", "2a", 0.496, 0, 0.2661], ["Se", "2a", 0.8344, 0, 0.5642]], "relaxed_in": "r²SCAN+rVV10", "starting_structure": "a calculated one, made by putting other elements into a structure from the Materials Project or the Crystallography Open Database and relaxing it with the learned potential PET-OMat", "slab": {"atoms": 48, "thickness_A": 21.6, "surface_cell": {"a": 7.23, "b": 8.26, "gamma": 106.6}}}, "values": {"mean_surface_energy_J_per_m2": null, "ionisation_energy_eV": null, "electron_affinity_eV": null}, "ground_state": {"method": "r²SCAN+rVV10", "program": "dft", "energy_above_hull_meV_per_atom": 18, "magnetic_order": "none"}, "notes_on_the_results": {"notes": ["As cut, the slab seems to have an electric field inside, from a polar cut or from charge that passes between its sides, and it wasn't relaxed. Another termination of this face needn't have one. Such a field tilts a slab's levels, and makes its energy depend on its thickness. So its figures are unreliable, and none is given as a value."], "on_the_method": {"known_error": "None applies, since it gives no value."}}, "run_times": {"this_property": ["The learned potential PET-OMat, first guess at the structure, which DFT may not use (6 atoms): 10 s on 4 vCPUs (Intel Xeon).", "The learned potential PET-OMat, screening and relaxations of candidate slabs, 5 runs (at most 128 atoms): from 32 s (1 face) to 3.4 min (15 faces) on 16 vCPUs (AMD EPYC), summing to 6.5 min.", "r²SCAN+rVV10 relaxation in a fixed cell (30 atoms, 8 k-points, cell with vacuum, 6 steps): 5 s on one H100 GPU.", "r²SCAN+rVV10 relaxation in a fixed cell (48 atoms, 8 k-points, cell with vacuum, 6 steps): 88 s on 16 vCPUs (AMD EPYC).", "r²SCAN+rVV10 single point, 5 runs: from 25 s (6 atoms, 204 k-points) to 78 s (30 atoms, 15 k-points, cell with vacuum) on 4 vCPUs, summing to 3.2 min.", "r²SCAN+rVV10 single point, 17 runs: from 16 s (30 atoms, 6 k-points, cell with vacuum) to 5.5 min (48 atoms, 56 k-points, cell with vacuum) on 16 vCPUs (AMD EPYC), summing to 28 min.", "r²SCAN+rVV10 single point with band energies (48 atoms, 15 k-points, bands at 22 k-points, cell with vacuum): 2.4 min on 16 vCPUs (AMD EPYC).", "r²SCAN+rVV10 single point with band energies, 2 runs (6 atoms, 135 k-points, bands at 1 k-point): 11 to 14 s each on 4 vCPUs (AMD EPYC).", "HSE06 single point with band energies (6 atoms, 135 k-points, bands at 1 k-point): 40 s on 16 vCPUs (AMD EPYC).", "HSE06 single point, 2 runs: 59 s (6 atoms, 135 k-points) and 13 min (30 atoms, 6 k-points, cell with vacuum) on 16 vCPUs (AMD EPYC).", "Together these used 14 vCPU-hours and 5 s of an H100.", "These runs were for 6 cuts of its faces together."]}}